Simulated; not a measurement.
{"formula": "La3Pd", "space_group": "Pnma", "property": "relaxed structure and formation energy", "method": {"name": "r²SCAN", "program": "dft", "known_error": "On alloys and other crystals with few anions or none in our tests, it missed measured formation enthalpies by 0.05 eV per atom and volumes by 1.5% on average. Its competing phases and elements may have used any of our builds. Put on one zero, their energies agreed within 0.13 meV per atom in nine of ten, but about one magnetic run in fifty ended in another state."}, "notes": ["A learned potential took the relaxation's first steps, and DFT finished it. No distortion of lower symmetry was looked for, except any that an order of spins or orbitals brings, so the crystal may be unstable against one.", "The hull is built from a list of measured and predicted phases of these elements, in the same method. Most of those were relaxed by a learned potential and then loosely by DFT, which in a few left the potential's cell as it was.", "In our tests the cohesive energies of 22 transition metals missed by 0.4 eV per atom on average, and a compound carries its elements' errors in proportion.", "The states at the Fermi level are averaged over about 0.1 eV.", "A label such as La1 counts that element's sites, in the structure's order.", "Our list of phases has no other structure of this formula, so none was compared."], "structure": {"cell": {"a": 7.334, "b": 10.387, "c": 6.769}, "sites": [["La", "4c", 0.0211, 0.25, 0.1459], ["La", "8d", 0.1687, 0.061, 0.6717], ["Pd", "4c", 0.3752, 0.25, 0.9223]], "relaxed_in": "r²SCAN", "before_relaxation": {"source": "a guess, made by putting other elements into another crystal's structure, and relaxing or resizing it with learned potentials", "space_group": "Pnma", "cell": {"a": 7.324, "b": 10.343, "c": 6.722}, "sites": [["La", "4c", 0.0373, 0.25, 0.1464], ["La", "8d", 0.1824, 0.0625, 0.6572], ["Pd", "4c", 0.387, 0.25, 0.921]]}}, "values": {"formation_energy_eV_per_atom": -0.437, "energy_above_hull_meV_per_atom": 8, "cohesive_energy_eV_per_atom": 4.41, "band_gap_eV": 0.0, "states_at_fermi_level_per_eV_per_atom": 0.95, "unenhanced_sommerfeld_coefficient_mJ_per_K2_per_mol_of_atoms": 2.23, "density_g_per_cm3": 6.74, "volume_Å3_per_atom": 32.23, "magnetic_order": "none", "dimensions_of_bonding": 3, "is_polar": false, "nearest_neighbours_Å": {"La–Pd": 2.98}, "neighbours": {"La1": "2 Pd at 3.01 and 3.11 Å (140° apart) and 10 La at 3.73 to 3.95 Å", "La2": "3 Pd (1 at 2.98, 1 at 3.00 and 1 at 3.66 Å, the nearest two 93° apart) and 10 La at 3.62 to 3.95 Å", "Pd": "8 La (6 at 2.98 to 3.11 and 2 at 3.66 Å)"}, "lowest_mixture_of_other_formulas": [{"formula": "La7Pd3", "space_group": "P6_3mc", "share_of_atoms": 0.833, "formation_energy_eV_per_atom": -0.534, "structure_is_from": "the Materials Project"}, {"formula": "La", "share_of_atoms": 0.167}], "energy_above_that_mixture_meV_per_atom": 8}, "notes_on_the_results": {"notes": ["The formation energy is relative to double hcp La and fcc Pd (ferromagnetic in r²SCAN, unlike the real metal; the moments lower that metal by about 10 meV per Pd atom).", "No lower state came from starting with parallel or opposed spins. The first, coarse run had moments, which died in the relaxation."]}, "run_times": {"relaxation_and_ground_state": ["The learned potential PET-MAD, first guess at the structure, which DFT may not use (16 atoms): 13 s on 4 vCPUs (AMD EPYC).", "r²SCAN single point, 2 runs (16 atoms): 24 s (72 k-points, light settings) and 92 s (24 k-points, spin-polarised) on 4 vCPUs (AMD EPYC).", "r²SCAN single point, 18 runs (16 atoms): from 20 s to 2.3 min (both of those: 72 k-points, spin-polarised, light settings) on 16 vCPUs (AMD EPYC), summing to 15 min.", "r²SCAN relaxation, 2 runs (16 atoms, 90 k-points, spin-polarised, 6 steps): 1.7 to 2.1 min each on 16 vCPUs (AMD EPYC).", "r²SCAN single point with band energies (16 atoms, 90 k-points, bands at 114 k-points): 31 s on 16 vCPUs (AMD EPYC).", "Together these used 5.2 vCPU-hours."]}}